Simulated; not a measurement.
{"material": "amorphous Zr₆₈Si₃₂", "nominal_atomic_percent": {"Si": 32.0, "Zr": 68.0}, "how_its_cells_were_made": "The learned potential PET-MAD-S 1.6 cooled 6 melts of about 100 atoms (starting temperature 2500 to 3000 K) at 27 to 33 K/ps, with its pressure corrected to DFT's, to 45% of their starting temperature, and then to 300 K in a few ps. VASP, in r²SCAN at one k-point, without spin, then relaxed each glass's atoms and volume at 0 K. So fast a quench leaves more disorder than a real glass has, and the composition may really crystallise or unmix.", "cell": "Number 2 of 6. One cell's values scatter about the glass's.", "atoms_in_the_cell": {"Si": 32, "Zr": 68}, "structure": {"method": "A learned potential's quench, relaxed in r²SCAN by VASP.", "cubic_cell_side_angstrom": 12.625, "positions_angstrom": {"Si": [[8.73, 3.13, 12.31], [6.49, 3.1, 4.72], [5.91, 2.18, 10.04], [8.8, 8.41, 10.12], [9.08, 7.37, 3.01], [6.79, 9.88, 10.95], [10.37, 3.83, 3.5], [5.81, 7.44, 7.74], [3.25, 7.76, 10.85], [5.95, 10.41, 4.52], [7.87, 0.0, 7.94], [4.09, 5.26, 10.72], [10.43, 6.74, 12.3], [1.7, 7.27, 2.71], [11.84, 2.14, 6.49], [4.08, 3.97, 7.22], [3.97, 6.62, 3.6], [11.59, 10.79, 5.95], [7.09, 1.26, 12.09], [9.77, 10.64, 0.69], [8.64, 12.5, 2.88], [9.02, 4.44, 8.2], [6.62, 6.29, 0.35], [0.57, 5.78, 8.04], [0.79, 3.02, 10.63], [12.39, 0.67, 2.49], [1.48, 1.13, 11.96], [12.05, 11.2, 9.74], [3.51, 12.33, 8.89], [2.13, 8.44, 7.01], [4.53, 11.91, 1.85], [2.85, 0.8, 6.83]], "Zr": [[1.79, 11.22, 2.02], [11.39, 1.17, 10.85], [8.54, 6.97, 7.75], [3.36, 6.33, 8.32], [6.01, 7.29, 10.46], [1.88, 6.14, 5.38], [10.42, 9.56, 8.24], [2.36, 1.35, 2.12], [6.06, 3.88, 12.04], [1.02, 9.38, 4.42], [5.69, 4.65, 2.56], [1.58, 8.75, 0.27], [7.31, 8.22, 5.47], [9.15, 11.38, 10.64], [9.9, 0.86, 0.68], [4.22, 0.68, 11.99], [5.78, 1.85, 7.27], [8.54, 2.13, 9.72], [1.38, 5.64, 10.71], [0.72, 0.26, 5.15], [7.01, 11.57, 0.65], [1.53, 3.44, 7.01], [2.89, 3.51, 12.58], [2.46, 4.48, 2.69], [6.38, 7.42, 2.78], [4.53, 9.72, 12.49], [10.1, 8.68, 5.08], [11.23, 8.52, 1.78], [6.02, 12.19, 9.94], [8.65, 11.43, 5.53], [0.92, 8.52, 9.44], [4.17, 9.53, 8.95], [4.33, 8.64, 5.73], [5.07, 2.03, 1.89], [1.44, 10.94, 7.46], [6.33, 0.43, 4.09], [11.42, 3.45, 8.81], [12.18, 7.92, 6.68], [3.48, 11.82, 4.5], [8.49, 5.5, 10.79], [0.38, 3.15, 4.08], [0.91, 0.94, 8.79], [5.44, 5.57, 5.63], [12.37, 2.94, 1.07], [8.14, 9.92, 2.91], [0.18, 6.07, 0.75], [10.48, 1.25, 4.31], [11.82, 6.17, 3.6], [5.32, 11.59, 6.9], [8.77, 2.38, 6.43], [8.07, 2.52, 2.39], [8.25, 8.4, 0.19], [8.35, 5.24, 4.63], [1.98, 11.18, 10.85], [3.81, 6.53, 0.7], [11.03, 6.62, 9.44], [11.09, 11.12, 3.22], [9.03, 5.25, 1.38], [3.83, 9.27, 2.74], [6.24, 4.62, 8.74], [3.38, 2.7, 9.56], [7.32, 9.82, 8.19], [11.09, 4.19, 11.59], [11.34, 9.06, 11.42], [3.7, 2.54, 4.83], [12.22, 11.73, 0.12], [11.17, 4.88, 6.18], [10.65, 0.11, 7.85]]}}, "density": {"method": "The volume that VASP's r²SCAN gave after the learned potential's quench.", "known_error": "Against 31 measured amorphous metals it was 3% high on average, and its root-mean-square error in a change was 9%.", "g_per_cm3": 5.86}, "resistivity": {"method": "Calculated by the Kubo–Greenwood formula, in r²SCAN without spin, by our plane-wave PAW DFT code, at 500 eV on a shifted 3×3×3 mesh. The formula's delta function is broadened to a half-width of 0.1 eV at 1/e of its height. The conductivity is averaged over the axes. The structure is VASP's relaxed one, with no thermal motion, so the temperature enters only by the Fermi function. Spin–orbit coupling, localisation beyond the cell, and a real sample's impurities, voids and surfaces are left out.", "known_error": "It narrowly missed our bar on 93 measured amorphous metals with under 40% of Mn, Fe and Co. It was about 10% low on average, and the root-mean-square error of the logarithm was 26% (32% among films), against 53% for one constant. By a split made afterwards, the 71 that are based on transition metals give 21% against 28%, with 83% of clearly different pairs in the right order, where our bar is 85%. All ten that measure over 300 µΩ cm came out at 0.4 to 0.7 of that. Only one of the 93 held nitrogen, and none was a boride or phosphide of an early transition metal.", "cautions": ["Some of these results are doubtful; see the notes after them."], "at_300_k_microohm_cm": 201.0, "at_other_broadenings_microohm_cm": {"0.05 eV": 207.0, "0.2 eV": 194.0, "0.4 eV": 187.0}, "notes_on_the_results": {"cautions": ["In this cell, the program found no broadening at which the conductivity is level at 300 K.", "The ten checked alloys that were calculated at over 200 µΩ cm came out at 0.5 to 1.4 of their measured values, and mostly too low."]}}, "density_of_states": {"method": "Our sums over the same levels, in r²SCAN without spin, by our plane-wave PAW DFT code, each broadened by exp(−x²/s²) with s = 0.15 eV, and counting both spins.", "known_error": "It wasn't checked against measurements. A measured Sommerfeld coefficient is larger than the bare one, by the electrons' coupling to vibrations and spins.", "at_the_fermi_level_per_ev_and_atom": 0.77}, "run_times": ["r²SCAN ground state and Kubo–Greenwood sums in our DFT code (100 atoms): 205 s on 16 vCPUs (AMD EPYC)."]}